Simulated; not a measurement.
{"material": "amorphous SiO₂/largely crystalline HfO₂ with an oxide layer of 50% Ba and 50% Y, at 3.6×10¹⁴ cations/cm²", "family": "thinner and thicker dipole layers between amorphous silica and largely crystalline hafnia", "design": {"dopant": "Y", "codopant": "Ba", "share": 50, "cations": 4}, "added_cations_1e14_per_cm2": {"Ba": 1.81, "Y": 1.81}, "method": "Learned potentials made this structure. NEP89 quenched the two films, and PET-MAD relaxed them, and then, with every mass set to 25 u, melted the middle of the stack at 5000 K, held it at 3200 K for 4.5 ps, cooled it to 1400 K in 9 ps and then to 100 K, and relaxed it. r²SCAN at 500 eV (PAW, Γ point, dipole correction) then relaxed it for up to 12 steps, towards 0.12 eV/Å. Atoms tagged 0 stayed where the potentials put them, and those tagged 2 moved as one body. The undoped stacks' and crystalline oxides' values were calculated beforehand in the DFT code, with the same PAW files. A threshold shift is the vacuum step of a blank, which is the same stack with a layer of HfO₂, less this stack's. The blank's layer has as many cations as this one. What HSE06 adds to the blank is taken from a blank with eight. No cell was tested for whether bonds still join the silica to the hafnia.", "check_against_measurements": "At this dose the method failed its check. With La, Al and Y, mean shifts from the blank were 0.165 V off, where predicting no shift gives 0.166, though the three came out in the measured order. From the stack with no layer, which wasn't the check's zero, they were 0.05 V off. The measured values were interpolated or scaled from other doses, and the other elements and quantities are unchecked at this one. No measured shift was compared for Ba. Measured with Y alone, in other stacks: −0.14 V for 0.1 nm of its oxide, and −0.22 V for 0.7 nm (Zheng et al., IEEE Transactions on Electron Devices, 2022).", "limits": "There is no silicon channel, gate metal or fixed charge, and the layer was put at the interface by hand. The potentials have no explicit long-range electrostatics. PET-MAD's energies favour large dipoles more than r²SCAN's do, so it probably exaggerates differences between layers. The slab's free faces can set its gap. The melt's height is fixed by an assumed volume for each oxide, which the added thickness mostly repeats.", "note": "This is one small glass. Its step scatters from glass to glass by 0.6 to 1.2 V, depending on the layer, so only the mean of many is a prediction. A state's shares are as the DFT code divides it among the atoms, and another division would give other shares.", "zero_of_the_shifts": "The blank only adds HfO₂ to HfO₂, which should shift nothing, yet its vacuum step lies 0.21 ± 0.05 V from that of the stack with no layer, for an unknown cause. So the zero of these shifts is unsure by about that much, and those from the blank were mostly more negative than the measured ones.", "threshold_shift_of_all_cells_V": {"mean": -0.535, "standard_error": 0.074, "cells": 128, "mean_from_the_stack_with_no_layer": -0.322}, "r2SCAN": {"vacuum_step_hafnia_less_silica_eV": -0.283, "slab_gap_eV": 4.47, "highest_filled_state_shares": {"O": 0.96, "Si": 0.02, "Hf": 0.02, "Y": 0.0, "Ba": 0.0}, "lowest_empty_state_shares": {"O": 0.36, "Si": 0.0, "Hf": 0.64, "Y": 0.0, "Ba": 0.0}, "threshold_shift_V": -0.64, "largest_force_left_eV_per_angstrom": 0.098, "dopants": {"Ba": {"effective_coordination_number": 5.4, "oxygen_bond_angstrom": 2.654, "share_of_its_oxygens_on_Si": 0.83, "share_of_its_oxygens_on_Hf": 0.25}, "Y": {"effective_coordination_number": 6.14, "oxygen_bond_angstrom": 2.329, "share_of_its_oxygens_on_Si": 0.64, "share_of_its_oxygens_on_Hf": 0.45}}, "Si_O_Si_bridges": 40, "oxygens_on_one_Si": 16, "O_O_bonds": 0}, "structure_from_the_learned_potentials": {"cell_angstrom": [10.5, 10.5, 28.0], "elements": "O O Si Si Si O O O Si O O Si O O Si O Si O Si Si O O O O O Si O Si O O O O Si O Si Si O O Si O O O O Si O O O O O O Si O O Si O O O O O O Si O Si O Si Si O O O Si Si O O O O O O O Hf O O Hf O Hf O Hf Hf O Hf O Hf Hf O O Hf O O O Hf O O O O O O Hf O O Hf O O Hf O O Hf O Hf O Hf O Hf Hf Hf O Hf O Hf O O O Hf O O O O O O O O O Hf O O Hf O O O Y O O Ba Y Ba", "tags": "111000111001100110111010000111100000001000100111101011110011111010111000221111211121221112211211222122211221112111112111122122111212121122111112111111111", "positions_angstrom": [[6.36, 0.486, 13.06], [0.803, 0.564, 10.357], [1.163, 6.778, 11.005], [5.177, 0.056, 6.989], [10.236, 8.836, 7.375], [8.065, 0.122, 8.688], [3.721, 4.177, 11.933], [3.094, 10.236, 10.735], [7.373, 2.993, 11.339], [1.141, 4.42, 7.768], [4.697, 5.555, 5.808], [2.735, 3.575, 10.784], [10.483, 5.694, 11.445], [2.021, 5.082, 5.404], [1.091, 3.98, 6.202], [2.601, 6.535, 11.778], [6.089, 9.589, 12.362], [6.965, 6.523, 6.952], [10.458, 9.669, 10.49], [6.205, 5.366, 9.567], [1.219, 6.53, 9.415], [5.476, 10.496, 8.552], [7.503, 6.465, 9.289], [4.266, 1.364, 6.59], [8.49, 2.088, 6.959], [3.159, 6.142, 5.934], [2.283, 10.496, 5.618], [6.731, 0.26, 9.643], [2.99, 4.639, 9.586], [3.141, 2.152, 10.229], [5.148, 6.07, 10.622], [9.384, 10.019, 6.579], [2.674, 8.983, 6.132], [4.204, 9.258, 6.71], [2.622, 1.268, 6.602], [8.585, 3.684, 6.615], [8.774, 4.814, 7.796], [2.877, 6.382, 7.521], [2.317, 0.823, 9.806], [6.706, 0.15, 6.383], [2.934, 7.616, 5.25], [1.292, 8.655, 6.964], [2.122, 9.534, 13.28], [8.154, 0.487, 7.11], [1.854, 2.555, 6.024], [9.271, 9.845, 11.516], [6.938, 4.228, 10.394], [6.847, 8.432, 13.159], [6.516, 3.092, 12.709], [9.471, 7.399, 7.182], [4.132, 5.777, 11.915], [7.084, 4.106, 6.025], [8.191, 6.465, 14.339], [10.404, 4.099, 11.935], [6.548, 9.6, 10.764], [6.994, 9.233, 15.978], [10.009, 3.853, 5.769], [5.543, 4.683, 8.172], [4.536, 9.157, 12.453], [0.695, 8.298, 11.142], [9.642, 6.89, 14.904], [5.091, 6.179, 16.978], [3.298, 10.21, 12.41], [2.164, 1.002, 8.162], [6.315, 0.158, 16.368], [2.068, 5.464, 8.585], [1.165, 3.452, 11.145], [6.973, 1.679, 10.437], [4.623, 6.278, 13.346], [8.352, 6.4, 7.814], [6.032, 5.204, 6.698], [10.206, 9.215, 8.955], [9.369, 3.328, 21.105], [1.863, 10.188, 20.486], [10.018, 1.782, 19.249], [3.773, 1.161, 13.041], [7.714, 6.938, 17.415], [2.011, 7.469, 16.713], [3.306, 8.589, 20.935], [10.097, 5.648, 15.946], [7.631, 4.504, 19.128], [0.641, 3.934, 15.388], [9.947, 8.672, 22.75], [5.839, 3.693, 19.764], [1.894, 1.594, 22.411], [3.074, 1.552, 20.748], [8.611, 8.99, 17.396], [4.995, 5.716, 19.842], [5.387, 1.99, 13.929], [4.123, 3.37, 20.901], [8.68, 1.409, 20.901], [0.601, 0.116, 18.722], [9.548, 8.252, 15.781], [6.804, 4.744, 21.646], [5.983, 10.353, 19.716], [2.018, 3.151, 16.85], [9.76, 7.022, 20.864], [7.206, 7.735, 22.676], [5.931, 6.608, 21.725], [4.145, 8.253, 15.302], [9.874, 10.163, 20.61], [1.498, 3.544, 20.612], [1.974, 8.64, 22.565], [6.814, 1.974, 20.162], [4.69, 0.296, 16.243], [0.62, 6.915, 22.325], [1.717, 6.804, 20.626], [2.067, 1.789, 18.945], [6.052, 7.195, 18.67], [2.385, 5.118, 18.58], [1.886, 5.019, 22.634], [3.58, 1.712, 17.318], [10.002, 3.464, 17.199], [8.993, 3.337, 11.591], [8.61, 2.024, 16.492], [7.61, 8.958, 19.167], [8.713, 5.232, 20.866], [4.377, 2.984, 15.581], [0.915, 3.511, 18.647], [4.462, 1.029, 18.963], [1.243, 6.99, 18.505], [3.017, 5.165, 20.926], [0.505, 3.377, 22.306], [4.614, 3.446, 18.121], [8.376, 8.532, 21.271], [9.889, 1.412, 22.593], [3.468, 8.91, 17.041], [10.214, 5.351, 18.908], [6.913, 1.35, 15.382], [7.373, 10.325, 21.269], [3.756, 4.695, 16.692], [9.91, 5.202, 22.646], [10.466, 8.598, 18.449], [5.39, 8.38, 20.488], [7.402, 6.817, 20.278], [2.884, 8.193, 18.984], [3.935, 6.755, 21.986], [4.301, 0.013, 21.173], [9.648, 0.241, 17.154], [7.035, 0.596, 17.765], [8.602, 5.092, 17.456], [5.241, 8.934, 18.058], [7.601, 3.749, 16.485], [0.681, 10.262, 22.199], [2.372, 5.147, 15.24], [9.956, 2.157, 15.072], [2.205, 10.498, 17.229], [6.151, 7.315, 14.9], [0.3, 7.22, 13.834], [0.257, 4.13, 13.48], [10.233, 10.222, 13.946], [2.509, 7.285, 14.232], [8.406, 7.319, 11.696]]}, "structure_after_r2SCAN": {"cell_angstrom": [10.5, 10.5, 28.0], "elements": "O O Si Si Si O O O Si O O Si O O Si O Si O Si Si O O O O O Si O Si O O O O Si O Si Si O O Si O O O O Si O O O O O O Si O O Si O O O O O O Si O Si O Si Si O O O Si Si O O O O O O O Hf O O Hf O Hf O Hf Hf O Hf O Hf Hf O O Hf O O O Hf O O O O O O Hf O O Hf O O Hf O O Hf O Hf O Hf O Hf Hf Hf O Hf O Hf O O O Hf O O O O O O O O O Hf O O Hf O O O Y O O Ba Y Ba", "tags": "111000111001100110111010000111100000001000100111101011110011111010111000221111211121221112211211222122211221112111112111122122111212121122111112111111111", "positions_angstrom": [[6.303, 0.4, 12.985], [0.806, 0.574, 10.359], [1.151, 6.77, 11.014], [5.177, 0.056, 6.989], [10.236, 8.836, 7.375], [8.065, 0.122, 8.688], [3.693, 4.144, 11.887], [3.082, 10.178, 10.659], [7.379, 2.975, 11.291], [1.141, 4.42, 7.768], [4.697, 5.555, 5.808], [2.743, 3.551, 10.707], [10.456, 5.666, 11.363], [2.021, 5.082, 5.404], [1.091, 3.98, 6.202], [2.61, 6.509, 11.737], [6.06, 9.503, 12.286], [6.965, 6.523, 6.952], [10.467, 9.674, 10.482], [6.208, 5.359, 9.557], [1.235, 6.528, 9.419], [5.476, 10.496, 8.552], [7.504, 6.458, 9.277], [4.266, 1.364, 6.59], [8.49, 2.088, 6.959], [3.159, 6.142, 5.934], [2.283, 10.496, 5.618], [6.73, 0.244, 9.63], [3.036, 4.616, 9.52], [3.181, 2.115, 10.21], [5.145, 6.053, 10.598], [9.384, 10.019, 6.579], [2.674, 8.983, 6.132], [4.204, 9.258, 6.71], [2.622, 1.268, 6.602], [8.585, 3.684, 6.615], [8.774, 4.814, 7.796], [2.877, 6.382, 7.521], [2.317, 0.811, 9.792], [6.706, 0.15, 6.383], [2.934, 7.616, 5.25], [1.292, 8.655, 6.964], [2.15, 9.474, 13.223], [8.154, 0.487, 7.11], [1.854, 2.555, 6.024], [9.271, 9.857, 11.492], [6.949, 4.216, 10.356], [6.806, 8.331, 13.054], [6.526, 3.069, 12.658], [9.471, 7.399, 7.182], [4.129, 5.737, 11.875], [7.084, 4.106, 6.025], [8.304, 6.43, 14.166], [10.416, 4.064, 11.803], [6.565, 9.55, 10.708], [7.131, 9.238, 15.774], [10.009, 3.853, 5.769], [5.543, 4.683, 8.172], [4.509, 9.072, 12.329], [0.697, 8.3, 11.113], [9.76, 6.846, 14.71], [5.139, 6.203, 16.825], [3.3, 10.154, 12.329], [2.164, 1.002, 8.162], [6.43, 0.148, 16.162], [2.068, 5.464, 8.585], [1.15, 3.44, 10.95], [6.948, 1.664, 10.408], [4.651, 6.212, 13.301], [8.352, 6.4, 7.814], [6.032, 5.204, 6.698], [10.206, 9.215, 8.955], [9.502, 3.324, 20.889], [1.996, 10.184, 20.27], [10.141, 1.775, 19.026], [3.748, 1.111, 12.941], [7.773, 6.929, 17.172], [2.127, 7.483, 16.502], [3.439, 8.585, 20.719], [10.208, 5.624, 15.762], [7.755, 4.498, 18.916], [0.734, 3.897, 15.22], [10.081, 8.668, 22.534], [5.968, 3.685, 19.556], [2.027, 1.589, 22.195], [3.208, 1.548, 20.532], [8.731, 8.968, 17.19], [5.116, 5.712, 19.642], [5.383, 1.94, 13.832], [4.256, 3.366, 20.685], [8.814, 1.405, 20.684], [0.725, 0.101, 18.506], [9.678, 8.207, 15.592], [6.938, 4.74, 21.43], [6.112, 10.361, 19.511], [2.081, 3.112, 16.674], [9.893, 7.018, 20.648], [7.34, 7.731, 22.46], [6.064, 6.604, 21.509], [4.289, 8.268, 15.132], [10.007, 10.159, 20.394], [1.632, 3.54, 20.396], [2.108, 8.636, 22.349], [6.943, 1.969, 19.938], [4.806, 0.306, 16.027], [0.753, 6.911, 22.109], [1.85, 6.8, 20.41], [2.184, 1.782, 18.748], [6.156, 7.202, 18.48], [2.498, 5.116, 18.339], [2.019, 5.015, 22.418], [3.685, 1.722, 17.117], [10.066, 3.454, 17.018], [9.003, 3.292, 11.509], [8.679, 2.023, 16.322], [7.736, 8.955, 18.952], [8.847, 5.228, 20.65], [4.413, 2.959, 15.431], [0.993, 3.482, 18.456], [4.585, 1.033, 18.753], [1.361, 6.984, 18.3], [3.15, 5.161, 20.71], [0.639, 3.373, 22.09], [4.715, 3.452, 17.932], [8.51, 8.527, 21.055], [10.023, 1.408, 22.377], [3.602, 8.919, 16.852], [10.335, 5.36, 18.697], [7.009, 1.361, 15.195], [7.506, 10.321, 21.053], [3.802, 4.72, 16.564], [10.043, 5.198, 22.43], [10.591, 8.584, 18.245], [5.524, 8.376, 20.272], [7.53, 6.815, 20.056], [3.03, 8.167, 18.768], [4.069, 6.751, 21.77], [4.435, 0.008, 20.957], [9.755, 0.222, 16.954], [7.153, 0.608, 17.555], [8.692, 5.091, 17.244], [5.387, 8.961, 17.842], [7.681, 3.766, 16.277], [0.815, 10.258, 21.983], [2.438, 5.122, 15.096], [10.021, 2.132, 14.909], [2.32, 10.487, 17.035], [6.248, 7.232, 14.829], [0.408, 7.144, 13.63], [0.368, 4.053, 13.318], [10.31, 10.217, 13.889], [2.61, 7.278, 14.137], [8.436, 7.341, 11.614]]}, "run_times": ["melt and quench of 2 cells with the learned potential PET-MAD, 64 runs (153 atoms): 1,870 to 5,090 s each on 4 vCPUs (AMD EPYC, Intel Xeon).", "r²SCAN relaxation, 128 runs (153 atoms): 103 to 1,250 s each on 16 vCPUs (AMD EPYC, Intel Xeon).", "HSE06 single point, 4 runs (153 atoms): 381 to 768 s each on 16 vCPUs (AMD EPYC, Intel Xeon)."]}